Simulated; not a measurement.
{"formula": "Ca3Mn2Cu2Sb4", "space_group": "P-3m1", "property": "electric field gradients and quadrupole couplings", "method": {"name": "r²SCAN", "program": "dft", "known_error": "In our tests on 74 crystals, none a known magnet or with a U, 83 quadrupole couplings lay typically 10% from the measured ones, but small ones can be far off, and in four salts with nearly degenerate d orbitals Fe's Mössbauer splittings were mostly 1.6 to 3 times too large."}, "notes": ["The gradients are for atoms at rest. Vzz is the tensor's principal value of largest size. A coupling is the size of eQVzz/h, for the isotope's tabulated quadrupole moment Q (Stone, IAEA, INDC(NDS)-0833, 2021). A site's number counts its element's sites in the structure's order.", "Spin–orbit coupling is left out, which can move the gradients at and beside Sb. In our tests it moved some heavy elements' by next to nothing, and Bi's in Bi₂Se₃ by over half.", "The gradients are those of the magnetic state, whose order, uneven filling of the orbitals or slight distortion can give a site a gradient or an asymmetry that the structure's symmetry forbids. Where it makes a site's atoms differ, the largest is given. An NQR line leaves out the hyperfine field of that order, which would split it.", "The remaining notes are on the crystal's structure and ground state.", "r²SCAN can give a metal moments that are too large, or that the real one lacks, and can choose the wrong order."], "caution": "The crystal's structure or ground state is in some doubt; see the notes after the results.", "values": {"sites": {"Ca1": {"Vzz_1e21_V_per_m2": -0.1, "asymmetry": 0.0, "isotope": "43Ca", "quadrupole_coupling_size_MHz": 0.099, "highest_NQR_line_MHz": 0.021}, "Ca2": {"Vzz_1e21_V_per_m2": -0.18, "asymmetry": 0.0, "isotope": "43Ca", "quadrupole_coupling_size_MHz": 0.175, "highest_NQR_line_MHz": 0.037}, "Mn": {"Vzz_1e21_V_per_m2": -0.9, "asymmetry": 0.0, "isotope": "55Mn", "quadrupole_coupling_size_MHz": 7.15, "highest_NQR_line_MHz": 2.15}, "Cu": {"Vzz_1e21_V_per_m2": 6.71, "asymmetry": 0.0, "Vzz_axis": "along c", "isotope": "63Cu", "quadrupole_coupling_size_MHz": 35.7, "highest_NQR_line_MHz": 17.8}, "Sb1": {"Vzz_1e21_V_per_m2": -7.53, "asymmetry": 0.0, "isotope": "121Sb", "quadrupole_coupling_size_MHz": 98.8, "highest_NQR_line_MHz": 29.6}, "Sb2": {"Vzz_1e21_V_per_m2": 1.74, "asymmetry": 0.0, "isotope": "121Sb", "quadrupole_coupling_size_MHz": 22.8, "highest_NQR_line_MHz": 6.85}}}, "structure": {"cell": {"a": 4.462, "c": 15.733}, "sites": [["Ca", "1a", 0, 0, 0], ["Ca", "2c", 0, 0, 0.2608], ["Mn", "2d", "1/3", "2/3", 0.4448], ["Cu", "2d", "1/3", "2/3", 0.8673], ["Sb", "2d", "1/3", "2/3", 0.1303], ["Sb", "2d", "1/3", "2/3", 0.6176]], "relaxed_in": "r²SCAN", "starting_structure": "a calculated one from the Alexandria database"}, "ground_state": {"method": "r²SCAN", "program": "dft", "energy_above_hull_meV_per_atom": 1, "magnetic_order": "antiferromagnetic"}, "notes_on_the_results": {"notes": ["By Löwdin's projections, Cu's d orbitals hold 9.81 electrons, and dxy + dx²−y² − (dxz + dyz)/2 − dz² is −0.04, with z along the axis of Vzz. These counts move charge from anions to cations, so they compare only between sites with like neighbours, and to about 0.03 electron. A positive imbalance makes Vzz more positive, but uneven p orbitals, which aren't counted, often outweigh it.", "At Ca1, Ca2, Mn, Sb1 and Sb2, a coarser mesh of k-points may change the gradient by up to a quarter, or by 0.04 × 10²¹ V/m² where it is small.", "The remaining notes are on the crystal's structure and ground state.", "The ground state's bands, in r²SCAN, touch or overlap only slightly, and that functional can close a real gap.", "Spin–orbit coupling takes the ground state's density of states at the Fermi level from 0.03 to 0.08 per eV per atom."]}, "run_times": {"this_property": ["r²SCAN single point with electric field gradients, 2 runs (22 atoms, spin-polarised): 35 s (225 k-points) and 42 s (392 k-points) on 16 vCPUs (AMD EPYC).", "r²SCAN single point (22 atoms, 288 k-points, spin-polarised): 64 s on 16 vCPUs (AMD EPYC).", "Together these used 38 vCPU-minutes."]}}